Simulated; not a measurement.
{"formula": "BaCe2NpN5", "space_group": "Immm", "property": "orbital make-up of the electronic states", "method": {"name": "r²SCAN, with Löwdin's projections of the states", "program": "our DFT code", "known_error": "In our tests on 61 crystals, our DFT code and VASP agreed within 0.05 eV on a centre and 1 point on a share nine times in ten, but another choice of orbitals often changes a share by 10 to 60% of itself, and typically moves a centre by 0.1 eV, or by 0.3 for an early metal's d and 0.7 for a metal's p."}, "notes": ["Our DFT code projects the states on free atoms' orbitals, made orthogonal by Löwdin's method, and our own script averages over energy, so counts and shares are approximate.", "A shell's centre is the mean energy of the middle 80% of its filled states, over all its element's atoms, and its marks are the means around their 10% and 90% points. Its count includes its share of the bonds, so a formally empty shell has one too.", "What a shell has below the lowest energy that is counted, as in the 2s bands of N, O and F, is left out, so its count can be short.", "Energies are from the valence-band top, and states are counted down to −12 eV, or −17 for Ba 5p. A shell may have gaps between its marks, so its centre is a mean and needn't be a level. Weight in a distant band can pull a mark far out, and the centre too.", "In reality the 5f states of Np are much changed by spin–orbit coupling and by correlation, which are left out, so their figures are only a rough guide.", "The shares of the highest filled and the lowest empty state are means over any states that are degenerate with them. Those within 0.3 eV can differ, since a flatter band nearby can outweigh that state.", "The rest of the states lies in shells that aren't named, such as most elements' outer s, or in no orbital, as between the atoms. Most metals' empty p shells aren't projected on, so their neighbours' counts and shares take in part of that weight.", "The empty d shell of Ba is projected on for the shares, and not for the counts.", "The d shells of Ba, Ce and Np are wide enough to take in part of the neighbours' states, so their weight in the filled states can be too high.", "These states are calculated without spin–orbit coupling, which would split Ba 5p and Ce 4f.", "The remaining notes are on the crystal's structure and ground state.", "r²SCAN leaves the 4f electron of trivalent Ce at the Fermi level, which can make an insulator a metal. A partly filled 4f shell has several states in r²SCAN, and a calculation can end in one that is up to 0.1 eV per atom above the lowest.", "A partly filled 5f shell has several states in r²SCAN, and a calculation can end in one that is up to 0.1 eV per atom above the lowest, with another gap and another ranking of the magnetic orders.", "The ground state's moments on neptunium are the spins alone, without the orbital moments that spin–orbit coupling brings. The real moments on neptunium, and their order, may be quite different, or they may vanish.", "r²SCAN puts the filled 5f levels of neptunium too high and the empty ones too low, so the real gap may be much wider than r²SCAN's.", "r²SCAN can choose the wrong magnetic order, or give one to a crystal that really has none."], "values": {"filled_shells": {"Ba 5p": {"electrons_per_atom": 5.9, "centre_eV": -13.63, "lower_mark_eV": -14.1, "upper_mark_eV": -12.6}, "Ce 5d": {"electrons_per_atom": 1.6, "centre_eV": -3.15, "lower_mark_eV": -4.4, "upper_mark_eV": -1.7}, "Ce 4f": {"electrons_per_atom": 1.0, "centre_eV": -1.16, "lower_mark_eV": -3.1, "upper_mark_eV": 0.0}, "Np 6d": {"electrons_per_atom": 1.8, "centre_eV": -3.95, "lower_mark_eV": -5.0, "upper_mark_eV": -2.7}, "Np 5f": {"electrons_per_atom": 3.8, "centre_eV": -2.16, "lower_mark_eV": -3.8, "upper_mark_eV": -1.1}, "N 2p": {"electrons_per_atom": 3.8, "centre_eV": -2.86, "lower_mark_eV": -4.4, "upper_mark_eV": -1.5}}, "shares_within_0.3_eV_of_the_valence_band_top_percent": {"Ce 4f": 86, "Np 5f": 6, "Ce 5d": 3, "N 2p": 2, "Np 6d": 2, "the rest": 1}, "shares_within_0.3_eV_of_the_conduction_band_bottom_percent": {"Ce 4f": 78, "Np 5f": 11, "Ce 5d": 4, "Ba 5d": 3, "N 2p": 1, "Np 6d": 1, "the rest": 1}, "shares_of_the_highest_filled_state_percent": {"Ce 4f": 81, "Np 5f": 11, "Ce 5d": 4, "N 2p": 3, "the rest": 2}, "shares_of_the_lowest_empty_state_percent": {"Ce 4f": 82, "Np 5f": 10, "Ce 5d": 3, "Ba 5d": 2, "N 2p": 1, "Np 6d": 1, "the rest": 1}}, "structure": {"cell": {"a": 4.143, "b": 6.168, "c": 11.783}, "sites": [["Ba", "2a", 0, 0, 0], ["Ce", "4j", 0.5, 0, 0.2779], ["Np", "2c", 0.5, 0.5, 0], ["N", "2d", 0.5, 0, 0.5], ["N", "8l", 0, 0.2327, 0.3573]], "relaxed_in": "r²SCAN", "starting_structure": "a calculated one from the Alexandria database"}, "ground_state": {"method": "r²SCAN", "program": "our DFT code", "energy_above_hull_meV_per_atom": 7, "magnetic_order": "antiferromagnetic"}, "notes_on_the_results": {"notes": ["The highest energy at which Ba 5p holds most of the states is −13.32 eV, with no empty range between that and the next filled states."]}, "run_times": {"this_property": ["Our DFT code, r²SCAN single point with density of states, 2 runs (18 atoms, 105 k-points, 630-point k-mesh for the density of states, spin-polarised): 1.9 to 2.4 min each on 16 vCPUs (Intel Xeon).", "Of these, the runs added for the analysis of the shells (methods run: r²SCAN) used 30 vCPU-minutes.", "Of these, the runs added for the analysis of the band edges (methods run: r²SCAN) used 38 vCPU-minutes.", "A calculation may also rest on runs that weren't added for it."]}}